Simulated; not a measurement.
{"formula": "CrRh4Pt4", "space_group": "I4/mmm", "property": "magnetic moments under pressure", "method": {"name": "r²SCAN, from cells of slightly less and more volume with the shape and atoms relaxed, at 0 K", "program": "dft", "known_error": "In our tests of r²SCAN on three strongly magnetic metals, the net moment's fall with pressure was within 12% of the measured one in two of them, but three times too small in YFe₂, and in 29 crystals whose d ln m/d ln V was 1 or more, another meta-GGA found no magnetic order in half, and typically differed by a factor of two in the rest."}, "notes": ["The values leave out spin–orbit coupling.", "The remaining notes are on the crystal's structure and ground state.", "r²SCAN puts the magnetic metals Cr, Fe and Co too low in energy beside many of their compounds, so one that has been made can seem unstable, most of all where that element is among its competing phases.", "r²SCAN can give a metal moments that are too large, or that the real one lacks, and can choose the wrong order."], "structure": {"cell": {"a": 8.18, "c": 3.852}, "sites": [["Cr", "2a", 0, 0, 0], ["Rh", "8h", 0.3381, 0.3381, 0], ["Pt", "8i", 0.3255, 0, 0]], "relaxed_in": "r²SCAN", "starting_structure": "a calculated one, made by putting other elements into a structure from the Materials Project or the Crystallography Open Database and relaxing it with the learned potential PET-OMat"}, "values": {"log_moment_slope_with_log_volume": 3.89, "hydrostatic_bulk_modulus_GPa": 250}, "ground_state": {"method": "r²SCAN", "program": "dft", "energy_above_hull_meV_per_atom": 4, "magnetic_order": "ferrimagnetic"}, "notes_on_the_results": {"notes": ["With 2% less and more volume (steps of 0.02 in ln V), and the shape and atoms relaxed, in the same magnetic order, the pressure changes by +5.29 and −4.70 GPa, which is a bulk modulus of 250 GPa. Each 1% of volume changes a by 0.33% and c by 0.34%.", "The integral of the spin density's size, which is 0.58 μB per atom, changes by −6.95% when squeezed and by +8.59% when stretched, so d ln m/d ln V is 3.89. The net moment changes by +0.117 and −0.193 μB per formula unit."]}, "run_times": {"this_property": ["r²SCAN relaxation in a fixed cell, 5 runs (9 atoms, 648 k-points, spin-polarised): from 13 s to 43 s (both of those: 3 steps) on 16 vCPUs, summing to 2.0 min."]}}